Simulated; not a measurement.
{"formula": "RbKHgSe", "space_group": "F-43m", "property": "refractive index and optical absorption", "method": {"name": "r²SCAN+rVV10 by independent particles, moved to HSE06's gap, without excitons, local fields, phonons or spin–orbit coupling", "program": "dft", "known_error": "In our tests on 54 crystals with direct gaps over 1.2 eV, it missed the refractive index measured below the gap by 3% on average, while Abbe numbers were about a quarter too high, and absorption near the edge was often only half the measured."}, "notes": ["If p, d or f levels of Hg form a band edge, spin–orbit coupling mixes them, which can brighten a weak or forbidden transition, though not one that parity forbids.", "The onsets share the error of HSE06's gap. In our tests on 150 semiconductors to which it gave 1 to 4 eV, HSE06 missed the measured gap by 0.3 eV on average, and was up to about 1 eV too narrow in ionic ones.", "The remaining notes are on the crystal's structure and ground state.", "The gap in r²SCAN+rVV10 is typically 20 to 30% too narrow, by our tests.", "With spin–orbit coupling a gap in r²SCAN+rVV10 is usually too narrow, so it needn't be nearer the real one than the gap without."], "caution": "Some of these results are doubtful; see the notes after them.", "structure": {"cell": {"a": 8.015}, "sites": [["Rb", "4a", 0, 0, 0], ["K", "4b", 0.5, 0.5, 0.5], ["Hg", "4c", 0.25, 0.25, 0.25], ["Se", "4d", 0.75, 0.75, 0.75]], "relaxed_in": "r²SCAN+rVV10", "starting_structure": "a calculated one from the Alexandria database"}, "values": {"refractive_index_at_long_wavelengths": 2.39, "electronic_permittivity": 5.72, "refractive_index_at_589_nm": 2.75, "abbe_number": null, "onset_of_direct_absorption_at_1_per_μm_eV": 2.75, "onset_above_band_gap_eV": 0.1, "onset_of_direct_absorption_at_10_per_μm_eV": 2.91, "direct_absorption_at_589_nm_per_μm": 0, "efficiency_of_an_ideal_solar_cell_0.5_μm_thick_by_direct_absorption_percent": 8.1}, "ground_state": {"method": "r²SCAN+rVV10", "program": "dft", "energy_above_hull_meV_per_atom": 63, "magnetic_order": "none"}, "notes_on_the_results": {"notes": ["Every transition is moved up by 0.31 eV, which makes the least direct gap 2.65 eV, as in HSE06. That is also its band gap.", "The transition across r²SCAN+rVV10's least direct gap, at L, is weak: its Kane energy 2|p|²/m is 0.26 eV, as a mean over polarisations. The first transition at that point whose mean Kane energy is 1 eV or more lies 0.47 eV higher.", "Up to 10 eV, the mean ε₂, smoothed by 0.1 eV, has 5 peaks, of which the lowest in energy and the most prominent are 9.4 at 3.0 eV, 15 at 3.5 eV, 5.0 at 6.9 eV and 3.7 at 8.5 eV.", "The index rises by 0.4632 from 656 to 486 nm, for an Abbe number of 3.8, which doesn't count, since the crystal absorbs at or near those wavelengths.", "Sunlight (AM1.5G) offers 4.5 mA/cm² above the band gap of 2.65 eV, of which a film 500 nm thick on a mirror, with no reflection at its front, absorbs 3.8. With only the radiative loss of a perfect absorber with that gap, a film's efficiency would be 8.1%.", "Spin–orbit coupling, which is left out, narrows the least direct gap by 0.25 eV, and may move the onsets by as much."]}, "run_times": {"this_property": ["HSE06 single point with band energies (4 atoms, 4×4×4 k-mesh, bands at 1 k-point): 7 s on 16 vCPUs (Intel Xeon).", "r²SCAN+rVV10 single point with independent-particle optics (4 atoms, 5×5×5 k-mesh, 50 bands, k·p interpolation between the k-points): 13 s on 4 vCPUs (Intel Xeon).", "r²SCAN+rVV10 single point with independent-particle optics (4 atoms, 5×5×5 k-mesh, 1 k-point for the optics, 9 empty bands): 8 s on 4 vCPUs (Intel Xeon).", "Together these used 3.3 vCPU-minutes."]}}